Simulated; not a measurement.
{"formula": "MgPd5Au2", "space_group": "I4/mmm", "property": "electric field gradients and quadrupole couplings", "method": {"name": "r²SCAN", "program": "our DFT code", "known_error": "These runs use's own PAW data, which differ from the ground state's."}, "notes": ["The gradients are for atoms at rest. Vzz is the tensor's principal value of largest size. A coupling is the size of eQVzz/h, for the isotope's tabulated quadrupole moment Q (Stone, IAEA, INDC(NDS)-0833, 2021). A site's number counts its element's sites in the structure's order.", "Spin–orbit coupling is left out, which can move the gradients at and beside Au. In our tests it moved some heavy elements' by next to nothing, and Bi's in Bi₂Se₃ by over half."], "caution": "Some of these results are doubtful; see the notes after them.", "structure": {"cell": {"a": 5.623, "c": 7.91}, "sites": [["Mg", "2a", 0, 0, 0], ["Pd", "2b", 0, 0, 0.5], ["Pd", "8f", 0.25, 0.25, 0.25], ["Au", "4c", 0, 0.5, 0]], "relaxed_in": "r²SCAN", "starting_structure": "a calculated one from the Alexandria database"}, "values": {"sites": {"Mg": {"Vzz_1e21_V_per_m2": -0.09, "asymmetry": 0.0, "isotope": "25Mg", "quadrupole_coupling_size_MHz": 0.412, "highest_NQR_line_MHz": 0.123}, "Pd1": {"Vzz_1e21_V_per_m2": null}, "Pd2": {"Vzz_1e21_V_per_m2": 4.76, "asymmetry": 0.21, "isotope": "105Pd", "quadrupole_coupling_size_MHz": 75.9, "highest_NQR_line_MHz": 22.6}, "Au": {"Vzz_1e21_V_per_m2": 13.2, "asymmetry": 0.29, "Vzz_axis": "at right angles to c (towards a neighbouring Mg)", "isotope": "197Au", "quadrupole_coupling_size_MHz": 174, "highest_NQR_line_MHz": 88.3}}}, "ground_state": {"method": "r²SCAN", "program": "our DFT code", "energy_above_hull_meV_per_atom": 0, "magnetic_order": "none"}, "notes_on_the_results": {"notes": ["In 10²¹ V/m², Vzz comes out as −0.14 (asymmetry 0.00) at Pd1. That isn't given as a value, since it changes much with the k-points.", "By Löwdin's projections in our DFT code, Au's d orbitals hold 9.74 electrons, and dxy + dx²−y² − (dxz + dyz)/2 − dz² is −0.01, with z along the axis of Vzz. These counts move charge from anions to cations, so they compare only between sites with like neighbours, and to about 0.03 electron. A positive imbalance makes Vzz more positive, but uneven p orbitals, which aren't counted, often outweigh it.", "The gradient at Pd2 is what is left of large parts that cancel. In our repeats of gradients over 0.3 × 10²¹ V/m² that passed our other checks, our DFT code's and VASP's sizes differed by over a quarter at 3 of 36 sites of Pd.", "The gradient at Au is less sure than the known error says. Those of linear gold(I) were 11 to 38% too small, and those of square-planar gold(III) up to 1.9 mm/s off, most of all where the measured one is near zero.", "At Mg and Pd2, a coarser mesh of k-points may change the gradient by up to a quarter, or by 0.04 × 10²¹ V/m² where it is small."]}, "run_times": {"this_property": ["Our DFT code, r²SCAN single point with electric field gradients (8 atoms, 15×15×15 k-mesh): 50 s on 4 vCPUs (Intel Xeon).", "Our DFT code, r²SCAN single point with electric field gradients on a coarser k-mesh as a check (8 atoms, 1,536 k-points): 23 s on 4 vCPUs (Intel Xeon).", "Our DFT code, r²SCAN single point (8 atoms, 9×9×9 k-mesh): 20 s on 4 vCPUs (AMD EPYC).", "Together these used 6.2 vCPU-minutes."]}}